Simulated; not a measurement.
{"formula": "Sr4CrRe2O12", "space_group": "R-3m", "property": "relaxed structure and formation energy", "method": {"name": "r²SCAN+U (U = 1 eV on Cr)", "program": "dft", "known_error": "On oxides and halides with a U in our tests, it missed measured formation enthalpies by 0.03 eV per atom and volumes by 1% on average. Its competing phases and elements may have used any of our builds. Put on one zero, their energies agreed within 0.13 meV per atom in nine of ten, but about one magnetic run in fifty ended in another state."}, "notes": ["A learned potential took the relaxation's first steps, and DFT finished it. No distortion of lower symmetry was looked for, except any that an order of spins or orbitals brings, so the crystal may be unstable against one.", "The values with spin–orbit coupling rest on a further run, with no atom moved and the spins started along c. All the others leave it out.", "The hull is built from a list of measured and predicted phases of these elements, in the same method. Most of those were relaxed by a learned potential and then loosely by DFT, which in a few left the potential's cell as it was.", "The energies of the metals with a U, and of O₂, F₂ and Cl₂, each have a shift that is fitted to measured formation enthalpies.", "The states at the Fermi level are averaged over about 0.1 eV.", "A label such as Sr1 counts that element's sites, in the structure's order.", "The formation energy is relative to fcc Sr (ferromagnetic in r²SCAN, unlike the real metal; the moments lower that metal by about 8 meV per Sr atom), Cr's fitted energy, hcp Re and O₂'s fitted energy.", "Our list of phases has no other structure of this formula, so none was compared.", "r²SCAN+U can choose the wrong magnetic order, or give one to a crystal that really has none."], "caution": "Some of these results are doubtful; see the notes after them.", "values": {"formation_energy_eV_per_atom": -2.673, "energy_above_hull_meV_per_atom": 0, "band_gap_eV": 0.0, "states_at_fermi_level_per_eV_per_atom": 0.2, "unenhanced_sommerfeld_coefficient_mJ_per_K2_per_mol_of_atoms": 0.47, "density_g_per_cm3": 6.87, "volume_Å3_per_atom": 12.3, "magnetic_order": "ferromagnetic", "kind_of_order_is_decided_in_this_method": true, "net_moment_μB_per_formula_unit": 2.0, "formation_energy_with_spin_orbit_eV_per_atom": -2.667, "band_gap_with_spin_orbit_eV": 0.0, "states_at_fermi_level_with_spin_orbit_per_eV_per_atom": 0.22, "dimensions_of_bonding": 3, "is_polar": false, "nearest_neighbours_Å": {"Re–O": 1.83, "Cr–O": 1.97, "Sr–O": 2.63}, "neighbours": {"Sr1": "12 O (3 at 2.63, 6 at 2.77 and 3 at 2.93 Å) [SrO₁₂ anticuboctahedron]", "Sr2": "12 O (3 at 2.67 and 9 at 2.75 Å) [SrO₁₂ cuboctahedron]", "Cr": "6 O at 1.97 Å [CrO₆ octahedron]", "Re": "6 O (3 at 1.83 and 3 at 1.96 Å) [ReO₆ octahedron, angles 87 to 95°]", "O1": "1 Re at 1.96 Å, 1 Cr at 1.97 Å (Re–O–Cr 177°) and 4 Sr (3 at 2.75 and 1 at 2.93 Å)", "O2": "1 Re at 1.83 Å and 4 Sr (1 at 2.63, 1 at 2.67 and 2 at 2.77 Å)"}, "shortest_distances_of_other_pairs_Å": {"Sr–Cr": 3.38, "Sr–Re": 3.38, "Sr–Sr": 3.64, "Cr–Re": 3.93}, "lowest_mixture_of_other_formulas": [{"formula": "Sr5Re2O12", "space_group": "R-3c", "share_of_atoms": 0.562, "formation_energy_eV_per_atom": -2.775, "structure_is_from": "the Materials Project"}, {"formula": "Sr2CrReO6", "space_group": "Fm-3m", "share_of_atoms": 0.263, "formation_energy_eV_per_atom": -2.651, "structure_is_from": "the Materials Project"}, {"formula": "SrRe2O8", "space_group": "R-3", "share_of_atoms": 0.109, "formation_energy_eV_per_atom": -2.3, "structure_is_by_analogy": true}, {"formula": "Cr2O3", "space_group": "R-3c", "share_of_atoms": 0.066, "formation_energy_eV_per_atom": -2.375, "structure_is_from": "the Materials Project"}], "energy_above_that_mixture_meV_per_atom": -8}, "structure": {"cell": {"a": 5.504, "c": 26.73}, "sites": [["Sr", "6c", 0, 0, 0.1335], ["Sr", "6c", 0, 0, 0.2905], ["Cr", "3a", 0, 0, 0], ["Re", "6c", 0, 0, 0.4197], ["O", "18h", 0.1637, 0.8363, 0.6248], ["O", "18h", 0.1632, 0.8368, 0.4555]], "relaxed_in": "r²SCAN+U (U = 1 eV on Cr)", "before_relaxation": {"source": "a guess, made by putting other elements into a known structure and scaling its cell", "space_group": "R-3m", "cell": {"a": 5.492, "c": 26.554}, "sites": [["Sr", "6c", 0, 0, 0.1318], ["Sr", "6c", 0, 0, 0.292], ["Cr", "3a", 0, 0, 0], ["Re", "6c", 0, 0, 0.4208], ["O", "18h", 0.1608, 0.8392, 0.6235], ["O", "18h", 0.1642, 0.8358, 0.4572]]}}, "notes_on_the_results": {"notes": ["Through its 12 O, Sr1 shares faces with 7 Sr, 1 Cr and 3 Re, and corners with 9 Sr and 3 Re. Through its 12 O, Sr2 shares faces with 7 Sr, 3 Cr and 4 Re, and corners with 9 Sr. Through its 6 O, Cr shares faces with 8 Sr, and corners with 6 Re. Through its 6 O, Re shares faces with 7 Sr, and corners with 3 Sr and 3 Cr.", "The Cr ions lie on a symmetry axis and, by a rough count from the net moment, may have their d level partly filled. Uniform strains that split it led to no clearly lower state, but no run started from a Jahn–Teller distortion that alternates from ion to ion. So r²SCAN+U could have missed a gap that needs such a distortion, or an order of the orbitals or charges.", "Occupations of the d shells' natural orbitals, out of 1 for each spin, with U = 1 eV on Cr: Cr, majority 0.96 × 3, 0.29 × 2 and minority 0.24 × 2, 0.14 × 2, 0.13.", "The electrons with a U may settle in several states, and this is the lowest that a search found in this cell.", "Its Fermi level lies about 0.3 eV above a gap of about 1.1 eV, with 1 electron between them for every 19 atoms.", "The crystal comes out as a metal with its U, which suits insulators: a U favours moments, and an order of charges or orbitals that would open a gap can be missed."]}, "run_times": {"relaxation_and_ground_state": ["The learned potential PET-OMat, first guess at the structure, which DFT may not use (19 atoms): 9 s on 4 vCPUs (Intel Xeon).", "r²SCAN+U single point, 11 runs (19 atoms): from 10 s (25 k-points, spin-polarised, light settings) to 48 s (108 k-points, spin-polarised, light settings) on 4 vCPUs (Intel Xeon), summing to 4.5 min.", "r²SCAN+U single point, 16 runs (spin-polarised): from 9 s (19 atoms, 64 k-points, light settings) to 2.5 min (38 atoms, 256 k-points) on 16 vCPUs (Intel Xeon), summing to 9.2 min.", "r²SCAN+U search for the lowest filling of the orbitals, 2 runs (19 atoms, 16 k-points, spin-polarised, light settings): 12 to 17 s each on 4 vCPUs (Intel Xeon).", "r²SCAN+U relaxation, 2 runs (spin-polarised): 34 s (19 atoms, 196 k-points, 6 steps) and 3.4 min (38 atoms, 96 k-points, 9 steps) on 16 vCPUs (Intel Xeon).", "r²SCAN+U single point with band energies, 2 runs (19 atoms, 512 k-points, spin-polarised): 21 s (bands at 8 k-points) and 54 s (bands at 98 k-points) on 16 vCPUs (Intel Xeon).", "r²SCAN+U single point with density of states (19 atoms, 108 k-points, 864-point k-mesh for the density of states, spin-polarised): 32 s on 16 vCPUs (Intel Xeon).", "r²SCAN+U+SOC single point with density of states (19 atoms, 108 k-points, 864-point k-mesh for the density of states): 1.8 min on 16 vCPUs (Intel Xeon).", "Together these used 4.8 vCPU-hours."]}}